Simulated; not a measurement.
{"material": "IrSn on Si(111)", "family": "metallic compounds on silicon and germanium", "design": {"semiconductor": "Si", "face": "(111)", "contact": "IrSn"}, "name": "IrSn on Si(111)", "semiconductor": "Si", "semiconductor_face": "(111)", "contact": "IrSn", "contact_structure": "relaxed from COD 1522618", "contact_space_group": "P6_3/mmc", "spin": "none, so any magnetic order is left out", "terminating_element": null, "segregated_element": null, "method": "Periodic cells of alternating semiconductor and contact, each with two interfaces and its own orientation of the contact, which takes the strain. The learned potential PET-MAD chose each cell's endings and arrangement. Our DFT code then relaxed all but the semiconductor's middle in r²SCAN (PAW, 480 eV). A barrier joins r²SCAN's Fermi level to the bulk's HSE06 band edges through the electrostatic potential in that middle, with spin–orbit coupling in the valence edge. It and the interface energy are means of the cell's two interfaces. The interface energy is against the bulk semiconductor and the strained contact, whose strain energy is the learned potential's, at the chemical potentials given, which are in the middle of any range that is left free, and against the pure element for any added atoms. That with no reservoir has each cell at the potentials that favour it least, of those that the two crystals allow. A relaxation has settled once its forces are under 0.12 eV/Å and the next step promises under 0.03 eV, or once they are under 0.35 eV/Å and two steps have gained under 0.03 eV.", "check_against_measurements": {"summary": "This method failed its comparison with measurements on such contacts. Against published barriers of 12 compound contacts on Si and Ge, half of them sputtered nitrides and most with one reading, it was 0.30 eV off (root mean square). The difference between two contacts was 0.36 eV off, which is worse than the 0.26 eV of predicting none, and had the right sign in only 7 of 18 pairs that differ by 0.2 eV or more. Three of the nitrides, including the worst miss, had an amorphous layer at the interface, which the calculation lacks, but it fails without them too. SiGe and interface energies are unchecked. So these values are this method's, and aren't known to be a real contact's.", "properties": {}}, "notes": ["every interface is clean and at 0 K; the search lets the outer 3 to 4 Å of each crystal mix, which for a reactive metal can take up most or all of the contact, as that may be only 11 Å thick", "the search is short and can miss the lowest arrangement, and the barriers have no image lowering or band bending", "the k-mesh is shifted to leave out the zone's centre, so states at a band's very edge aren't sampled; a negative barrier means that the Fermi level lies in the band, and its size is rough", "VASP supplied the band edges' small steps from the k-mesh to the true extrema, and the spin–orbit shift"], "caution": "Some of these results are doubtful; see the notes after them.", "electron_barrier_eV": 0.55, "hole_barrier_eV": 0.57, "hse06_band_gap_eV": 1.12, "interface_energy_J_per_m2": -0.43, "interface_energy_with_no_reservoir_J_per_m2": -0.13, "values_are": "means over the cells", "cells_without_a_result": 0, "barrier_standard_error_eV": 0.25, "barrier_standard_error_is": "from the difference between a cell's two interfaces", "chemical_potentials_against_the_elements_eV": {"Si": 0.0, "Ir": -0.32, "Sn": -0.32}, "cells": [{"contact_face": "(0001)", "contact_strains_percent": [-3.6, -3.6], "area_angstrom2": 38.4, "formula": "Ir21Si45Sn15", "electron_barrier_eV": 0.43, "hole_barrier_eV": 0.69, "interface_energy_J_per_m2": -0.57, "rough_electron_barriers_at_the_semiconductors_upper_and_lower_faces_from_the_field_in_its_middle_eV": [-0.03, 0.9], "depth_of_the_deepest_atom_whose_bonding_differs_from_the_bulks_angstrom": 4.0, "k_mesh": [6, 6, 1], "largest_force_eV_per_angstrom": 0.101, "relaxation_settled": true, "thickest_mixed_layer_angstrom": 2.1, "contact_atoms": 36, "contact_atoms_over_3.6_angstrom_from_the_semiconductors": 18, "structure_from_the_learned_potential": {"lattice_angstrom": [[0.0, 6.662, 0.0], [-5.77, -3.331, 0.0], [-2.33, 1.845, 39.679]], "species": ["Ir", "Sn", "Sn", "Ir", "Sn", "Ir", "Si", "Si", "Si", "Ir", "Ir", "Ir", "Ir", "Si", "Si", "Si", "Si", "Si", "Si", "Si", "Si", "Si", "Si", "Si", "Si", "Si", "Si", "Si", "Si", "Si", "Si", "Si", "Si", "Si", "Si", "Si", "Si", "Si", "Si", "Si", "Si", "Si", "Si", "Si", "Si", "Si", "Si", "Si", "Si", "Si", "Si", "Si", "Ir", "Ir", "Si", "Si", "Si", "Ir", "Ir", "Ir", "Sn", "Sn", "Sn", "Ir", "Ir", "Ir", "Sn", "Sn", "Sn", "Ir", "Ir", "Ir", "Sn", "Sn", "Sn", "Ir", "Ir", "Ir", "Sn", "Sn", "Sn"], "cartesian_positions_angstrom": [[-3.537, -0.973, -16.07], [-1.737, 1.093, -15.619], [-4.175, 3.077, -15.567], [-0.812, 5.45, -14.747], [-5.269, -0.081, -14.247], [-2.097, 2.938, -13.865], [-2.941, -1.541, -13.794], [0.016, 6.756, -13.066], [-2.933, 1.564, -12.206], [-3.77, 3.943, -11.833], [-0.399, 2.025, -11.753], [-5.278, 1.358, -11.777], [-1.957, -0.58, -11.744], [-1.666, 3.745, -10.693], [-4.089, -0.402, -10.683], [-5.71, -3.309, -10.436], [-1.894, 3.375, -8.318], [-3.866, -0.042, -8.312], [-5.754, 3.326, -8.123], [-1.949, 1.13, -7.514], [-5.75, 1.08, -7.444], [-3.806, 4.444, -7.444], [-1.923, 1.11, -5.104], [-3.846, -2.221, -5.104], [0.0, 4.442, -5.104], [0.0, 2.221, -4.318], [-1.923, -1.11, -4.318], [-3.846, 2.221, -4.318], [0.0, 2.221, -1.963], [-1.923, -1.11, -1.963], [-3.846, 2.221, -1.963], [-3.846, 0.0, -1.178], [0.0, 6.662, -1.178], [-1.923, 3.331, -1.178], [-3.846, 0.0, 1.178], [0.0, 6.662, 1.178], [-1.923, 3.331, 1.178], [-1.923, 1.11, 1.963], [-3.846, -2.221, 1.963], [0.0, 4.442, 1.963], [-1.923, 1.11, 4.318], [-3.846, -2.221, 4.318], [0.0, 4.442, 4.318], [0.0, 2.221, 5.104], [-1.923, -1.11, 5.104], [-3.846, 2.221, 5.104], [-1.941, -1.113, 7.408], [-3.863, 2.214, 7.408], [-0.013, 2.22, 7.55], [-3.834, 0.012, 8.324], [-0.015, 6.627, 8.317], [-1.966, 3.345, 8.319], [-1.931, -1.107, 9.792], [-3.855, 2.222, 9.792], [-3.932, -0.038, 10.812], [-0.006, 0.097, 10.802], [-1.851, 3.289, 10.801], [-3.793, 4.406, 11.667], [-5.786, 1.187, 11.671], [-1.985, 1.083, 11.666], [0.033, 2.25, 13.151], [-3.859, 2.17, 13.318], [-1.98, -1.078, 13.323], [-1.806, 1.191, 14.666], [-0.094, 4.419, 14.684], [-3.919, -2.278, 14.675], [-1.968, 3.353, 16.271], [-3.82, 0.025, 15.902], [-0.016, -0.036, 16.269], [-3.885, -1.988, 17.578], [0.183, 4.308, 17.608], [-2.104, 1.016, 17.566], [-3.885, 2.48, 19.047], [-0.232, 2.114, 19.083], [-1.705, -1.253, 19.057], [-3.849, -1.882, 20.485], [0.34, 4.238, 20.582], [-2.233, 0.964, 20.424], [-1.943, 3.361, 21.762], [-3.625, -0.083, 22.38], [-0.068, -0.019, 21.674]]}, "structure_relaxed_in_r2scan": {"lattice_angstrom": [[0.0, 6.662, 0.0], [-5.77, -3.331, 0.0], [-2.294, 1.631, 39.722]], "species": ["Ir", "Sn", "Sn", "Ir", "Sn", "Ir", "Si", "Si", "Si", "Ir", "Ir", "Ir", "Ir", "Si", "Si", "Si", "Si", "Si", "Si", "Si", "Si", "Si", "Si", "Si", "Si", "Si", "Si", "Si", "Si", "Si", "Si", "Si", "Si", "Si", "Si", "Si", "Si", "Si", "Si", "Si", "Si", "Si", "Si", "Si", "Si", "Si", "Si", "Si", "Si", "Si", "Si", "Si", "Ir", "Ir", "Si", "Si", "Si", "Ir", "Ir", "Ir", "Sn", "Sn", "Sn", "Ir", "Ir", "Ir", "Sn", "Sn", "Sn", "Ir", "Ir", "Ir", "Sn", "Sn", "Sn", "Ir", "Ir", "Ir", "Sn", "Sn", "Sn"], "cartesian_positions_angstrom": [[-3.564, -0.944, -16.038], [-1.766, 1.137, -15.684], [-4.174, 3.103, -15.564], [-0.821, 5.508, -14.733], [-5.314, -0.048, -14.243], [-2.117, 2.916, -13.862], [-2.956, -1.563, -13.804], [0.027, 6.763, -13.051], [-2.914, 1.599, -12.145], [-3.772, 3.943, -11.834], [-0.432, 2.009, -11.701], [-5.258, 1.358, -11.731], [-1.986, -0.542, -11.756], [-1.687, 3.734, -10.665], [-4.099, -0.418, -10.643], [-5.732, -3.327, -10.413], [-1.9, 3.362, -8.315], [-3.876, -0.058, -8.301], [-5.756, 3.313, -8.114], [-1.95, 1.114, -7.51], [-5.755, 1.066, -7.441], [-3.806, 4.429, -7.438], [-1.923, 1.11, -5.104], [-3.846, -2.221, -5.104], [0.0, 4.442, -5.104], [0.0, 2.221, -4.318], [-1.923, -1.11, -4.318], [-3.846, 2.221, -4.318], [0.0, 2.221, -1.963], [-1.923, -1.11, -1.963], [-3.846, 2.221, -1.963], [-3.846, 0.0, -1.178], [0.0, 6.662, -1.178], [-1.923, 3.331, -1.178], [-3.846, 0.0, 1.178], [0.0, 6.662, 1.178], [-1.923, 3.331, 1.178], [-1.923, 1.11, 1.963], [-3.846, -2.221, 1.963], [0.0, 4.442, 1.963], [-1.923, 1.11, 4.318], [-3.846, -2.221, 4.318], [0.0, 4.442, 4.318], [0.0, 2.221, 5.104], [-1.923, -1.11, 5.104], [-3.846, 2.221, 5.104], [-1.911, -1.109, 7.396], [-3.827, 2.233, 7.396], [-0.008, 2.235, 7.561], [-3.812, 0.028, 8.281], [0.003, 6.634, 8.285], [-1.946, 3.354, 8.319], [-1.919, -1.125, 9.768], [-3.833, 2.24, 9.773], [-3.898, -0.012, 10.787], [-0.012, 0.063, 10.805], [-1.914, 3.323, 10.889], [-3.864, 4.465, 11.635], [-5.766, 1.17, 11.616], [-1.972, 1.08, 11.634], [0.016, 2.281, 13.204], [-3.883, 2.168, 13.322], [-1.984, -1.083, 13.34], [-1.824, 1.208, 14.665], [-0.111, 4.44, 14.729], [-3.936, -2.291, 14.676], [-1.995, 3.348, 16.271], [-3.818, 0.014, 15.842], [-0.038, -0.002, 16.271], [-3.88, -1.955, 17.6], [0.224, 4.306, 17.606], [-2.154, 0.994, 17.599], [-3.883, 2.492, 19.073], [-0.253, 2.116, 19.082], [-1.666, -1.276, 19.082], [-3.848, -1.857, 20.462], [0.341, 4.224, 20.611], [-2.252, 0.962, 20.434], [-1.985, 3.339, 21.798], [-3.593, -0.127, 22.407], [-0.049, 0.018, 21.63]]}}, {"contact_face": "(0001)", "contact_strains_percent": [-3.6, -3.6], "area_angstrom2": 89.7, "formula": "Ir43Si109Sn36", "electron_barrier_eV": 0.67, "hole_barrier_eV": 0.45, "interface_energy_J_per_m2": -0.29, "rough_electron_barriers_at_the_semiconductors_upper_and_lower_faces_from_the_field_in_its_middle_eV": [0.51, 0.83], "k_mesh": [4, 4, 1], "largest_force_eV_per_angstrom": 0.132, "relaxation_settled": true, "thickest_mixed_layer_angstrom": 3.4, "contact_atoms": 79, "contact_atoms_over_3.6_angstrom_from_the_semiconductors": 38, "structure_from_the_learned_potential": {"lattice_angstrom": [[-1.923, 9.993, 0.0], [-7.693, -6.662, 0.0], [-2.168, -5.634, 40.436]], "species": ["Ir", "Ir", "Ir", "Sn", "Sn", "Sn", "Ir", "Sn", "Ir", "Sn", "Sn", "Ir", "Ir", "Si", "Sn", "Si", "Si", "Si", "Si", "Si", "Ir", "Ir", "Ir", "Ir", "Ir", "Ir", "Ir", "Si", "Si", "Si", "Sn", "Si", "Si", "Si", "Si", "Si", "Si", "Si", "Si", "Si", "Si", "Si", "Si", "Si", "Si", "Si", "Si", "Si", "Si", "Si", "Si", "Si", "Si", "Si", "Si", "Si", "Si", "Si", "Si", "Si", "Si", "Si", "Si", "Si", "Si", "Si", "Si", "Si", "Si", "Si", "Si", "Si", "Si", "Si", "Si", "Si", "Si", "Si", "Si", "Si", "Si", "Si", "Si", "Si", "Si", "Si", "Si", "Si", "Si", "Si", "Si", "Si", "Si", "Si", "Si", "Si", "Si", "Si", "Si", "Si", "Si", "Si", "Si", "Si", "Si", "Si", "Si", "Si", "Si", "Si", "Si", "Si", "Si", "Si", "Si", "Si", "Si", "Si", "Ir", "Si", "Si", "Si", "Si", "Si", "Si", "Si", "Si", "Ir", "Ir", "Si", "Ir", "Ir", "Ir", "Ir", "Si", "Ir", "Ir", "Si", "Si", "Si", "Sn", "Sn", "Sn", "Sn", "Sn", "Sn", "Sn", "Ir", "Ir", "Ir", "Ir", "Ir", "Ir", "Sn", "Sn", "Sn", "Sn", "Sn", "Sn", "Sn", "Ir", "Ir", "Ir", "Ir", "Ir", "Ir", "Ir", "Sn", "Sn", "Sn", "Sn", "Sn", "Sn", "Sn", "Ir", "Ir", "Ir", "Ir", "Ir", "Ir", "Ir", "Sn", "Sn", "Sn", "Sn", "Sn", "Sn", "Sn"], "cartesian_positions_angstrom": [[-7.796, 3.628, -16.03], [-4.979, -2.484, -15.885], [-4.012, 4.787, -15.816], [-3.179, 8.125, -15.678], [-3.987, 2.345, -14.796], [-7.18, -1.803, -14.567], [-2.396, 0.228, -14.622], [-6.328, 5.277, -14.572], [-5.352, 0.091, -14.532], [-7.686, -5.438, -14.385], [-7.592, 1.514, -14.438], [-1.878, 6.163, -14.543], [-1.46, 3.382, -13.681], [-3.674, 4.926, -13.485], [-3.811, -1.876, -13.358], [-2.235, 1.347, -12.497], [-5.39, 1.316, -12.47], [-1.88, 7.512, -12.538], [-7.841, -2.374, -11.919], [-7.574, 4.276, -12.063], [-3.804, 3.008, -11.972], [-5.538, 5.537, -11.9], [-1.588, -0.877, -11.882], [-6.017, -0.957, -11.796], [-7.72, -4.729, -11.657], [-7.53, 1.922, -11.673], [-2.292, 5.315, -11.576], [-5.578, -3.236, -10.901], [-3.875, 6.965, -10.738], [-5.711, 3.378, -10.649], [-3.796, -0.081, -10.591], [-9.419, 3.143, -10.512], [-8.025, -0.166, -10.622], [-1.902, 3.155, -10.486], [-5.744, -3.319, -8.432], [-3.86, 6.728, -8.337], [-5.759, 3.354, -8.276], [-9.552, 3.297, -8.185], [-7.753, -0.043, -8.268], [-1.921, 3.312, -8.167], [-3.849, 0.04, -8.055], [-3.847, 4.492, -7.489], [-7.659, 4.491, -7.484], [-3.868, -2.234, -7.466], [-7.65, -2.253, -7.481], [-5.835, 1.133, -7.475], [-1.94, 7.748, -7.435], [-1.87, 1.099, -7.423], [-7.693, -2.221, -5.104], [-1.923, 7.773, -5.104], [-5.77, 1.11, -5.104], [-7.693, 4.442, -5.104], [-1.923, 1.11, -5.104], [-3.846, 4.442, -5.104], [-3.846, -2.221, -5.104], [-5.77, -1.11, -4.318], [-7.693, 2.221, -4.318], [-3.846, 2.221, -4.318], [-5.77, 5.552, -4.318], [-7.693, -4.442, -4.318], [-1.923, 5.552, -4.318], [-1.923, -1.11, -4.318], [-5.77, -1.11, -1.963], [-7.693, 2.221, -1.963], [-3.846, 2.221, -1.963], [-5.77, 5.552, -1.963], [-7.693, -4.442, -1.963], [-1.923, 5.552, -1.963], [-1.923, -1.11, -1.963], [-3.846, 0.0, -1.178], [-5.77, 3.331, -1.178], [-1.923, 3.331, -1.178], [-3.846, 6.662, -1.178], [-5.77, -3.331, -1.178], [-7.693, 0.0, -1.178], [-1.923, 9.993, -1.178], [-3.846, 0.0, 1.178], [-5.77, 3.331, 1.178], [-1.923, 3.331, 1.178], [-3.846, 6.662, 1.178], [-5.77, -3.331, 1.178], [-7.693, 0.0, 1.178], [-1.923, 9.993, 1.178], [-1.923, 1.11, 1.963], [-3.846, 4.442, 1.963], [-7.693, -2.221, 1.963], [-1.923, 7.773, 1.963], [-3.846, -2.221, 1.963], [-5.77, 1.11, 1.963], [-7.693, 4.442, 1.963], [-1.923, 1.11, 4.318], [-3.846, 4.442, 4.318], [-7.693, -2.221, 4.318], [-1.923, 7.773, 4.318], [-3.846, -2.221, 4.318], [-5.77, 1.11, 4.318], [-7.693, 4.442, 4.318], [-7.693, -4.442, 5.104], [-1.923, 5.552, 5.104], [-5.77, -1.11, 5.104], [-7.693, 2.221, 5.104], [-1.923, -1.11, 5.104], [-3.846, 2.221, 5.104], [-5.77, 5.552, 5.104], [-3.856, 2.236, 7.413], [-7.709, 2.197, 7.445], [-1.961, 5.589, 7.44], [-1.945, -1.12, 7.453], [-7.68, -4.466, 7.442], [-5.743, -1.067, 7.523], [-5.752, 5.54, 7.572], [-1.918, 3.353, 8.097], [-1.941, 9.959, 8.204], [-7.732, -0.029, 8.252], [-3.793, 0.077, 8.281], [-5.785, 3.257, 8.26], [-5.791, -3.325, 8.297], [-3.824, 6.708, 8.391], [-6.112, -1.925, 10.276], [-2.03, 3.391, 10.403], [-5.916, 2.609, 10.538], [-1.99, 9.868, 10.552], [-3.615, 0.542, 10.632], [-7.834, -0.153, 10.614], [-6.416, -4.178, 10.67], [-3.42, 7.09, 10.791], [-5.286, 4.681, 11.559], [-7.577, 3.904, 11.669], [-5.742, 0.549, 11.704], [-4.338, -1.666, 11.791], [-0.78, 1.91, 11.758], [-2.031, -0.775, 11.816], [-3.745, 2.734, 11.783], [-2.242, 5.292, 11.773], [-7.792, -2.461, 11.975], [-9.033, 1.31, 11.955], [-4.875, 6.627, 12.763], [-6.286, -1.139, 13.291], [-2.489, 1.105, 13.26], [-6.589, 4.889, 13.649], [-8.689, -0.298, 14.16], [-8.294, 2.848, 14.142], [-3.677, 4.438, 14.049], [-3.586, 8.572, 14.456], [-4.995, 1.256, 14.32], [-0.707, 2.725, 14.627], [-4.875, -2.725, 14.807], [-5.782, 3.476, 15.436], [-6.35, -0.688, 15.65], [-6.19, -4.893, 15.552], [-2.542, 0.84, 15.614], [-4.495, 6.489, 15.772], [-1.894, 4.721, 15.949], [-6.228, 5.088, 17.449], [-2.42, 6.884, 17.385], [-3.884, -0.973, 17.132], [-6.952, 1.554, 16.946], [-0.336, 0.474, 17.146], [-3.516, 2.946, 17.111], [-7.465, -2.382, 17.504], [-4.817, 6.932, 18.567], [-8.785, 1.995, 18.718], [-2.597, 0.895, 18.574], [-5.581, 2.904, 18.83], [-6.604, -4.581, 18.651], [-2.157, 4.626, 18.801], [-6.046, -0.346, 18.622], [-5.185, -2.595, 19.748], [-3.498, 8.742, 19.865], [-4.553, 1.036, 20.394], [-7.595, 3.609, 20.448], [-1.133, 2.555, 20.147], [-4.398, 4.915, 20.291], [-8.241, -0.222, 20.165], [-5.115, 7.244, 21.612], [-9.262, 1.948, 21.654], [-2.222, 0.55, 21.625], [-5.485, 3.057, 22.01], [-6.491, -4.128, 21.501], [-2.079, 4.787, 21.566], [-5.934, -0.873, 21.569], [-6.332, 5.401, 23.148], [-2.967, 6.869, 23.077], [-3.812, -0.78, 23.317], [-7.104, 1.087, 22.868], [-0.056, 0.857, 23.188], [-3.014, 2.681, 22.82], [-7.626, -2.344, 23.025]]}, "structure_relaxed_in_r2scan": {"lattice_angstrom": [[-1.923, 9.993, 0.0], [-7.693, -6.662, 0.0], [-2.125, -5.676, 40.419]], "species": ["Ir", "Ir", "Ir", "Sn", "Sn", "Sn", "Ir", "Sn", "Ir", "Sn", "Sn", "Ir", "Ir", "Si", "Sn", "Si", "Si", "Si", "Si", "Si", "Ir", "Ir", "Ir", "Ir", "Ir", "Ir", "Ir", "Si", "Si", "Si", "Sn", "Si", "Si", "Si", "Si", "Si", "Si", "Si", "Si", "Si", "Si", "Si", "Si", "Si", "Si", "Si", "Si", "Si", "Si", "Si", "Si", "Si", "Si", "Si", "Si", "Si", "Si", "Si", "Si", "Si", "Si", "Si", "Si", "Si", "Si", "Si", "Si", "Si", "Si", "Si", "Si", "Si", "Si", "Si", "Si", "Si", "Si", "Si", "Si", "Si", "Si", "Si", "Si", "Si", "Si", "Si", "Si", "Si", "Si", "Si", "Si", "Si", "Si", "Si", "Si", "Si", "Si", "Si", "Si", "Si", "Si", "Si", "Si", "Si", "Si", "Si", "Si", "Si", "Si", "Si", "Si", "Si", "Si", "Si", "Si", "Si", "Si", "Si", "Ir", "Si", "Si", "Si", "Si", "Si", "Si", "Si", "Si", "Ir", "Ir", "Si", "Ir", "Ir", "Ir", "Ir", "Si", "Ir", "Ir", "Si", "Si", "Si", "Sn", "Sn", "Sn", "Sn", "Sn", "Sn", "Sn", "Ir", "Ir", "Ir", "Ir", "Ir", "Ir", "Sn", "Sn", "Sn", "Sn", "Sn", "Sn", "Sn", "Ir", "Ir", "Ir", "Ir", "Ir", "Ir", "Ir", "Sn", "Sn", "Sn", "Sn", "Sn", "Sn", "Sn", "Ir", "Ir", "Ir", "Ir", "Ir", "Ir", "Ir", "Sn", "Sn", "Sn", "Sn", "Sn", "Sn", "Sn"], "cartesian_positions_angstrom": [[-7.818, 3.657, -16.065], [-4.994, -2.476, -15.93], [-4.028, 4.732, -15.825], [-3.164, 8.128, -15.678], [-4.05, 2.326, -14.705], [-7.163, -1.831, -14.485], [-2.413, 0.225, -14.69], [-6.329, 5.296, -14.602], [-5.376, 0.071, -14.524], [-7.705, -5.399, -14.423], [-7.629, 1.54, -14.447], [-1.882, 6.149, -14.584], [-1.521, 3.392, -13.675], [-3.651, 4.89, -13.504], [-3.741, -1.909, -13.428], [-2.242, 1.297, -12.546], [-5.66, 1.306, -12.402], [-1.877, 7.408, -12.555], [-7.839, -2.394, -11.884], [-7.546, 4.477, -12.112], [-3.897, 2.91, -11.957], [-5.421, 5.521, -11.946], [-1.414, -0.854, -11.767], [-5.936, -1.111, -11.924], [-7.782, -4.722, -11.67], [-7.808, 2.153, -11.719], [-2.3, 5.271, -11.562], [-5.588, -3.29, -10.844], [-3.803, 6.956, -10.706], [-5.842, 3.352, -10.674], [-3.812, -0.105, -10.642], [-9.446, 3.306, -10.325], [-7.888, -0.091, -10.727], [-1.974, 3.134, -10.456], [-5.75, -3.318, -8.418], [-3.846, 6.729, -8.329], [-5.753, 3.339, -8.302], [-9.574, 3.323, -8.051], [-7.725, -0.049, -8.35], [-1.935, 3.309, -8.155], [-3.858, 0.027, -8.094], [-3.856, 4.49, -7.49], [-7.632, 4.495, -7.47], [-3.862, -2.239, -7.469], [-7.659, -2.243, -7.499], [-5.832, 1.122, -7.486], [-1.907, 7.728, -7.448], [-1.914, 1.106, -7.4], [-7.693, -2.221, -5.104], [-1.923, 7.773, -5.104], [-5.77, 1.11, -5.104], [-7.693, 4.442, -5.104], [-1.923, 1.11, -5.104], [-3.846, 4.442, -5.104], [-3.846, -2.221, -5.104], [-5.77, -1.11, -4.318], [-7.693, 2.221, -4.318], [-3.846, 2.221, -4.318], [-5.77, 5.552, -4.318], [-7.693, -4.442, -4.318], [-1.923, 5.552, -4.318], [-1.923, -1.11, -4.318], [-5.77, -1.11, -1.963], [-7.693, 2.221, -1.963], [-3.846, 2.221, -1.963], [-5.77, 5.552, -1.963], [-7.693, -4.442, -1.963], [-1.923, 5.552, -1.963], [-1.923, -1.11, -1.963], [-3.846, 0.0, -1.178], [-5.77, 3.331, -1.178], [-1.923, 3.331, -1.178], [-3.846, 6.662, -1.178], [-5.77, -3.331, -1.178], [-7.693, 0.0, -1.178], [-1.923, 9.993, -1.178], [-3.846, 0.0, 1.178], [-5.77, 3.331, 1.178], [-1.923, 3.331, 1.178], [-3.846, 6.662, 1.178], [-5.77, -3.331, 1.178], [-7.693, 0.0, 1.178], [-1.923, 9.993, 1.178], [-1.923, 1.11, 1.963], [-3.846, 4.442, 1.963], [-7.693, -2.221, 1.963], [-1.923, 7.773, 1.963], [-3.846, -2.221, 1.963], [-5.77, 1.11, 1.963], [-7.693, 4.442, 1.963], [-1.923, 1.11, 4.318], [-3.846, 4.442, 4.318], [-7.693, -2.221, 4.318], [-1.923, 7.773, 4.318], [-3.846, -2.221, 4.318], [-5.77, 1.11, 4.318], [-7.693, 4.442, 4.318], [-7.693, -4.442, 5.104], [-1.923, 5.552, 5.104], [-5.77, -1.11, 5.104], [-7.693, 2.221, 5.104], [-1.923, -1.11, 5.104], [-3.846, 2.221, 5.104], [-5.77, 5.552, 5.104], [-3.838, 2.236, 7.403], [-7.7, 2.205, 7.443], [-1.953, 5.596, 7.445], [-1.936, -1.123, 7.452], [-7.671, -4.467, 7.452], [-5.736, -1.078, 7.526], [-5.734, 5.54, 7.58], [-1.904, 3.359, 8.104], [-1.939, 9.957, 8.223], [-7.727, -0.024, 8.271], [-3.791, 0.076, 8.257], [-5.764, 3.254, 8.242], [-5.768, -3.337, 8.286], [-3.813, 6.709, 8.405], [-6.164, -1.904, 10.215], [-2.019, 3.366, 10.402], [-5.916, 2.622, 10.489], [-1.987, 9.876, 10.551], [-3.655, 0.548, 10.574], [-7.881, -0.105, 10.627], [-6.417, -4.163, 10.65], [-3.417, 7.107, 10.776], [-5.277, 4.662, 11.534], [-7.583, 3.935, 11.646], [-5.766, 0.57, 11.654], [-4.364, -1.645, 11.727], [-0.768, 1.916, 11.794], [-2.049, -0.768, 11.752], [-3.739, 2.742, 11.772], [-2.246, 5.297, 11.766], [-7.783, -2.429, 11.974], [-9.044, 1.346, 12.036], [-4.95, 6.616, 12.716], [-6.233, -1.104, 13.287], [-2.51, 1.045, 13.236], [-6.611, 4.903, 13.618], [-8.652, -0.326, 14.172], [-8.247, 2.848, 14.154], [-3.65, 4.434, 14.006], [-3.555, 8.511, 14.36], [-4.988, 1.317, 14.278], [-0.751, 2.646, 14.612], [-4.883, -2.769, 14.816], [-5.761, 3.538, 15.382], [-6.234, -0.672, 15.631], [-6.231, -4.888, 15.584], [-2.558, 0.771, 15.566], [-4.475, 6.443, 15.727], [-1.889, 4.669, 15.927], [-6.192, 5.015, 17.471], [-2.417, 6.86, 17.35], [-3.849, -1.055, 17.118], [-6.914, 1.517, 16.919], [-0.408, 0.459, 17.156], [-3.492, 2.876, 17.079], [-7.422, -2.377, 17.463], [-4.792, 6.874, 18.557], [-8.762, 1.985, 18.667], [-2.692, 0.838, 18.593], [-5.544, 2.799, 18.81], [-6.586, -4.607, 18.586], [-2.122, 4.604, 18.748], [-5.982, -0.375, 18.631], [-5.179, -2.667, 19.741], [-3.478, 8.719, 19.827], [-4.593, 0.998, 20.49], [-7.552, 3.576, 20.415], [-1.138, 2.491, 20.054], [-4.367, 4.874, 20.294], [-8.202, -0.244, 20.123], [-5.085, 7.253, 21.575], [-9.229, 1.931, 21.61], [-2.212, 0.526, 21.6], [-5.487, 3.073, 22.069], [-6.547, -4.202, 21.476], [-2.024, 4.718, 21.472], [-5.91, -0.98, 21.604], [-6.341, 5.455, 23.081], [-2.917, 6.807, 22.985], [-3.76, -0.818, 23.321], [-7.076, 1.033, 22.836], [-0.083, 0.809, 23.199], [-2.992, 2.658, 22.795], [-7.634, -2.427, 23.025]]}}], "notes_on_the_results": {"notes": ["at electron barriers under 0.11 eV the Fermi level is inside r²SCAN's own conduction band, whose electrons may hold the barrier up", "at hole barriers under 0.25 eV the Fermi level is inside r²SCAN's own valence band, whose holes may hold the barrier up", "in all of its cells the two crystals have mixed, so the interface isn't abrupt: the barrier there is that of the mixed layer found, and not of the contact's own crystal and face, and the interface energy includes the heat of that reaction, as far as this thin cell and short search let it go", "the search could add or remove atoms at the chemical potentials given, as if from a reservoir, and the interface energy includes what that gained; had the two crystals been their only source, with pure elements left over, the same cells would give −0.13 J/m², or less if those elements reacted in turn"]}, "run_times": ["structure search with the learned potential PET-MAD, 2 runs (81 to 188 atoms): 600 to 1,700 s each on 16 vCPUs (AMD EPYC).", "r²SCAN relaxation in our DFT code, 2 runs (81 to 188 atoms): 81 to 731 s each on 16 vCPUs (AMD EPYC).", "r²SCAN single point in our DFT code (81 atoms): 382 s on 16 vCPUs (AMD EPYC).", "r²SCAN single point in our DFT code (188 atoms): 151 s on 60 vCPUs (Intel Xeon)."]}